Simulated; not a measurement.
{"formula": "CaIr4As12", "space_group": "Im-3", "property": "orbital make-up of the electronic states", "method": {"name": "r²SCAN, with Löwdin's projections of the states", "program": "our DFT code", "known_error": "In our tests on 61 crystals, our DFT code and VASP agreed within 0.05 eV on a centre and 1 point on a share nine times in ten, but another choice of orbitals often changes a share by 10 to 60% of itself, and typically moves a centre by 0.1 eV, or by 0.3 for an early metal's d and 0.7 for a metal's p."}, "notes": ["Our DFT code projects the states on free atoms' orbitals, made orthogonal by Löwdin's method, and our own script averages over energy, so counts and shares are approximate.", "A shell's centre is the mean energy of the middle 80% of its filled states, over all its element's atoms, and its marks are the means around their 10% and 90% points. Its count includes its share of the bonds, so a formally empty shell has one too.", "Energies are from the Fermi level, and states are counted down to −12 eV, or −17 for As 4s and As 4p. A shell may have gaps between its marks, so its centre is a mean and needn't be a level. Weight in a distant band can pull a mark far out, and the centre too.", "Densities of states are of both spins, and are converged to about 5%, except beside narrow peaks and in dips. Those at the Fermi level are averaged over about 0.1 eV, so beside a steep edge they take in its tail.", "The rest of the states lies in shells that aren't named, such as most elements' outer s, or in no orbital, as between the atoms. Most metals' empty p shells aren't projected on, so their neighbours' counts and shares take in part of that weight.", "The empty d shell of Ca is projected on for the shares, and not for the counts.", "The d shell of Ca is wide enough to take in part of the neighbours' states, so its weight at the Fermi level can be too high.", "These states are calculated without spin–orbit coupling, which would split Ir 5d."], "structure": {"cell": {"a": 8.6}, "sites": [["Ca", "2a", 0, 0, 0], ["Ir", "8c", 0.25, 0.25, 0.25], ["As", "24g", 0, 0.1449, 0.3452]], "relaxed_in": "r²SCAN", "starting_structure": "a calculated one from the Alexandria database"}, "values": {"filled_shells": {"Ir 5d": {"electrons_per_atom": 7.8, "centre_eV": -4.29, "lower_mark_eV": -6.6, "upper_mark_eV": -2.5}, "As 4s": {"electrons_per_atom": 1.7, "centre_eV": -12.21, "lower_mark_eV": -14.7, "upper_mark_eV": -6.7}, "As 4p": {"electrons_per_atom": 3.4, "centre_eV": -4.78, "lower_mark_eV": -8.9, "upper_mark_eV": -2.2}}, "states_at_the_fermi_level_per_eV_per_atom": 0.29, "mean_states_per_eV_per_atom_in_ranges_from_the_fermi_level": {"−1.5 to 0 eV": 0.082, "−0.3 to 0 eV": 0.25, "0 to 0.3 eV": 0.55, "0 to 1.5 eV": 0.51}, "shares_at_the_fermi_level_percent": {"As 4p": 57, "Ir 5d": 17, "As 4s": 14, "Ca 3d": 5, "the rest": 7}, "states_at_the_fermi_level_per_eV_per_atom_of_its_element": {"Ca 3d": 0.26, "Ir 5d": 0.21, "As 4s": 0.057, "As 4p": 0.23}}, "ground_state": {"method": "r²SCAN", "program": "our DFT code", "energy_above_hull_meV_per_atom": 76, "magnetic_order": "none"}, "notes_on_the_results": {"notes": ["Within 1.5 eV of the Fermi level the density of states, per eV and atom and averaged over about 0.1 eV, is highest (0.90) at +0.35 eV. It stays above half of that from +0.08 to +0.58 eV. Unaveraged, it is under 0.002, as in a gap or a very light band, from about −0.94 to −0.49 eV."]}, "run_times": {"this_property": ["Our DFT code, r²SCAN single point with density of states, 2 runs (17 atoms, 6×6×6 k-mesh, 11×11×11 k-mesh for the density of states): 18 to 35 s each on 16 vCPUs.", "Of these, the runs added for the analysis of the shells (methods run: r²SCAN) used 4.8 vCPU-minutes.", "Of these, the runs added for the analysis of the Fermi level (methods run: r²SCAN) used 9.3 vCPU-minutes.", "A calculation may also rest on runs that weren't added for it."]}}